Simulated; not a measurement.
{"formula": "Sc3ZrO", "space_group": "P4/mmm", "property": "phonon-limited electrical resistivity", "method": {"name": "An attempt at harmonic phonons and their coupling to the electrons by linear response in r²SCAN, without spin–orbit coupling, and then at the Boltzmann equation, whose result our own script scales to the converged plasma energy", "program": "dft", "known_error": "In our tests it gave 0.35 to 1.6 times the measured resistivities of 37 compounds, and typically 0.85 times."}, "notes": ["Spin fluctuations are left out, and if they are strong here they would add to the resistivity.", "The remaining notes are on the crystal's structure and ground state.", "r²SCAN can give a metal moments that are too large, or that the real one lacks, and can choose the wrong order."], "caution": "Some of these results are doubtful; see the notes after them.", "structure": {"cell": {"a": 4.634, "c": 4.398}, "sites": [["Sc", "1a", 0, 0, 0], ["Sc", "2e", 0, 0.5, 0.5], ["Zr", "1c", 0.5, 0.5, 0], ["O", "1b", 0, 0, 0.5]], "relaxed_in": "r²SCAN", "starting_structure": "a calculated one from the Alexandria database"}, "values": {"resistivity_300K_microohm_cm": null}, "ground_state": {"method": "r²SCAN", "program": "dft", "energy_above_hull_meV_per_atom": 110, "magnetic_order": "antiferromagnetic"}, "notes_on_the_results": {"notes": ["No value is given. The ground state has moments, which a run in PBEsol didn't keep, and this calculation is of the crystal without them.", "The run's numbers follow all the same. They may be far off.", "The DFT code relaxed the crystal again in r²SCAN, where its volume is 2.2% smaller, its cell's proportions change by 5% and its space group becomes Pm-3m. Linear response gave its harmonic phonons and their coupling to the electrons, on a mesh that stands for a supercell 14 Å wide. The electrons' smearing of 0.4 eV, with which the phonons were calculated, can hide a weak charge-density wave. For the sums over the Fermi surface, the phonons and their coupling were interpolated onto a much denser mesh.", "By the Boltzmann equation, phonons give a perfect crystal 69.3 μΩ cm at 300 K.", "Carriers, in r²SCAN: a plasma energy of 3.73 eV, 1.43 states per eV per atom at the Fermi level, and a root mean square speed of 0.26 × 10⁶ m/s.", "Scattering: λ = 0.90, and λ_tr = 0.92 with each collision counted by how much it turns the current. Half of λ_tr comes from phonons under 17.3 meV. The lifetime, by Drude's formula, is 5.07 fs.", "In μΩ cm, the resistivity is 1207 λ_tr over the square of the plasma energy in eV, times 0.95 for how fully 300 K excites the phonons, and times 0.92 for the rest: the current favours the states that scatter least, and the bands change within kT of the Fermi level. With only the temperature and the phonons' excitation changed, as in Ziman's formula, it rises by 0.367% per K at 300 K, and falls to 10.5 μΩ cm at 77 K, where that formula errs high. Half of the resistivity at 77 K comes from phonons under 13.9 meV.", "The mean free path, weighted by the current, is 1.78 nm. That is so short that a real crystal's resistivity would begin to saturate, below this value. A square wire 8 nm wide along an edge of the cubic cell would have 79.6 μΩ cm, if its walls scatter every electron diffusely. Wires in other directions may differ: in our two tests on cubic metals, they gave up to 7% more in NiAl, and about twice as much in ReO₃.", "By Drude's formula, the resistivity is scaled from the plasma energy on the Fermi surface's mesh to the converged one. The mean free path isn't scaled, and its change with the mesh isn't given. With an eighth of the points on the mesh for the Fermi surface, the resistivity comes out within 1%, and the wire's differs by 1%. The full mesh's density of states is within 3% of the converged one. The phonons' own mesh wasn't refined. The phonons were calculated directly at none of the wavevectors that would double the primitive cell, so an instability there could be missed.", "The remaining notes are on the crystal's structure and ground state.", "The crystal's relaxation began in space group Pm-3m with 5 atoms in the primitive cell, and didn't keep that symmetry.", "Another structure of this formula, one from Alexandria in space group Cm, lies 74 meV per atom below the crystal.", "Against the structure on which the magnetic orders were first compared, the lowest one's relaxation strains the crystal by up to 3.4%."]}, "run_times": {"this_property": ["r²SCAN single point (5 atoms, 96 k-points): 6 s on 4 vCPUs (Intel Xeon).", "r²SCAN relaxation, 2 runs (5 atoms): 17 s (896 k-points, 2 steps) and 18 s (384 k-points, 6 steps) on 4 vCPUs (Intel Xeon).", "r²SCAN DFPT electron–phonon coupling with its ground state, Boltzmann resistivity and Eliashberg equations (5 atoms, 6×6×6 k-mesh, 3×3×3 q-mesh, 18×18×18 fine k- and q-mesh): 11 min on 16 vCPUs (Intel Xeon).", "Together these used 2.9 vCPU-hours."]}}